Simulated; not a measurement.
{"formula": "PtSi4P4", "space_group": "P1", "property": "effective masses", "method": {"name": "r²SCAN without spin–orbit coupling or phonons, as the bare bands' conductivity masses, averaged over each edge's carriers at 300 K", "program": "The DFT code and BoltzTraP2 26.3.1", "known_error": "Our tests don't cover masses that fail their checks, or that are from a gap under 0.1 eV."}, "notes": ["Carrier masses, by BoltzTraP2 on the DFT code's bands in r²SCAN without spin–orbit coupling, whose gap is 0.06 eV. They are averaged over the carriers in all of a band edge's valleys at 300 K, with one relaxation time. Below, k is in the reciprocal axes of the conventional cell. The figures in these notes are only a guide, and aren't given as values."], "caution": "Some of these results are doubtful; see the notes after them.", "structure": {"cell": {"a": 5.107, "b": 5.941, "c": 6.143, "alpha": 88.74, "beta": 72.29, "gamma": 66.12}, "sites": [["Pt", "1a", 0, 0, 0], ["Si", "1a", 0.2835, 0.3733, 0.386], ["Si", "1a", 0.4351, 0.6349, 0.8304], ["Si", "1a", 0.7073, 0.7799, 0.205], ["Si", "1a", 0.893, 0.0128, 0.6519], ["P", "1a", 0.2026, 0.0402, 0.3008], ["P", "1a", 0.4146, 0.2989, 0.7029], ["P", "1a", 0.6495, 0.4325, 0.0975], ["P", "1a", 0.8164, 0.687, 0.5401]], "relaxed_in": "r²SCAN", "starting_structure": "a calculated one from the Alexandria database"}, "values": {"electron_mass_mₑ": null, "hole_mass_mₑ": null}, "ground_state": {"method": "r²SCAN", "program": "dft", "energy_above_hull_meV_per_atom": 79, "magnetic_order": "none"}, "notes_on_the_results": {"notes": ["Electrons, whose edge lies at a point near k = (0.01, 0.49, 0.11): 0.26 mₑ at 20° from the normal to the bc plane, 0.48 at 14° from the normal to the ac plane and 0.65 at 14° from c, with a harmonic mean of 0.41. Their density-of-states mass, with all bands and valleys, is 1.00 mₑ. At the edge's own wavevector, the next band lies 0.38 eV higher. Among the states within 0.1 eV of the edge, that vertical distance falls to about 0.05 eV.", "Holes, whose edge lies at a point near k = (0.34, 0.36, −0.37): 0.32 mₑ at 3° from a, 0.48 at 14° from the normal to the ac plane and 1.22 at 20° from c, with a harmonic mean of 0.50. Their density-of-states mass, with all bands and valleys, is 1.03 mₑ. At the edge's own wavevector, the next band lies 2.35 eV lower. Among the states within 0.1 eV of the edge, that vertical distance falls to about 1.96 eV.", "With a gap under 0.1 eV the masses are unsure, since a slight error in the levels could close it, or change a light mass greatly.", "The remaining notes are on the crystal's structure and ground state.", "In r²SCAN, a gap as narrow as this crystal's is often half the real one, or less."]}, "run_times": {"this_property": ["r²SCAN single point with band energies, 5 runs (9 atoms, 144 k-points): from 7 s (bands at 170 k-points) to 12 s (bands at 320 k-points) on 16 vCPUs (AMD EPYC), summing to 48 s.", "r²SCAN single point with band energies (9 atoms, 144 k-points, bands at 2 k-points): 14 s on 4 vCPUs (AMD EPYC).", "BoltzTraP2, band interpolation and Boltzmann transport (9 atoms, 3 bands, 658 irreducible k-points): 12 s on 4 vCPUs (AMD EPYC).", "Together these used 15 vCPU-minutes."]}}